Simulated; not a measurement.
{"formula": "BiIrTe", "space_group": "P2_13", "property": "Seebeck coefficient against doping and temperature", "of": {"carriers": "electrons"}, "method": {"name": "Boltzmann equation at a constant relaxation time, on HSE06's bands with spin–orbit coupling, as our own script fitted them to its levels and r²SCAN's", "program": "The DFT code and BoltzTraP2 26.3.1", "known_error": "In our tests on 16 doped crystals with gaps under 1 eV in r²SCAN, it missed 66 measured coefficients by 20 μV/K in the median, and nine in ten by under 70."}, "notes": ["BoltzTraP2 interpolated the bands from 313 k-points that symmetry leaves distinct, and misses further points near the edges by about 2 meV.", "Each mass is that of one parabolic band with as many electrons and the same conductivity or Seebeck coefficient. Those are of the electrons alone, and count the undoped crystal's own among them.", "While one sign of carrier conducts, the coefficient depends on how the relaxation time changes with energy, and not on its length. The second set of values has scattering in proportion to the density of states, which in doped crystals missed measurements by more, nearly always falling short, and sometimes had the wrong sign.", "Doping only moves the Fermi level in the static crystal's bands, which is crude at 10²¹ per cm³. Phonon drag and polarons are left out, and whether the crystal can be so doped or so heated isn't calculated.", "The remaining notes are on the crystal's structure and ground state.", "With spin–orbit coupling a gap in r²SCAN is usually too narrow, so it needn't be nearer the real one than the gap without."], "caution": "Some of these results are doubtful; see the notes after them.", "values": {"net_doping_per_cm3": [1e+18, 1e+19, 1e+20, 1e+21], "seebeck_coefficient_microvolt_per_K": {"300 K": [-586, -391, -213, -74], "600 K": [-694, -500, -306, -134], "900 K": [-111, -526, -359, -174]}, "seebeck_coefficient_with_scattering_by_density_of_states_microvolt_per_K": {"300 K": [-454, -261, -116, -42], "600 K": [-592, -404, -221, -83], "900 K": [153, -417, -283, -120]}, "conductivity_over_relaxation_time_1e18_per_ohm_m_s": {"300 K": [0.038, 0.38, 3.5, 35], "600 K": [0.035, 0.35, 3.5, 34], "900 K": [0.1, 0.35, 3.4, 33]}, "undoped_seebeck_coefficient_microvolt_per_K": {"600 K": 299, "900 K": 150}, "undoped_seebeck_coefficient_with_scattering_by_density_of_states_microvolt_per_K": {"600 K": 521, "900 K": 329}, "undoped_conductivity_over_relaxation_time_1e18_per_ohm_m_s": {"600 K": 0.0035, "900 K": 0.1}, "undoped_carriers_of_each_sign_per_cm3": {"600 K": 3.1e+16, "900 K": 1.1e+18}, "fermi_level_above_the_conduction_band_bottom_eV": {"300 K": [-0.1, -0.04, 0.03, 0.16], "600 K": [-0.27, -0.15, -0.03, 0.15], "900 K": [-0.42, -0.29, -0.1, 0.12]}, "conductivity_mass_in_electron_masses": {"300 K": [0.74, 0.75, 0.8, 0.8], "600 K": [0.8, 0.8, 0.81, 0.82], "900 K": [0.83, 0.83, 0.83, 0.85]}, "seebeck_mass_in_electron_masses": {"300 K": [2.1, 2.1, 2.3, 2.6], "600 K": [2.4, 2.4, 2.5, 2.6], "900 K": [2.5, 2.5, 2.5, 2.6]}, "highest_power_factor_over_relaxation_time_1e10_W_per_m_K2_s": {"300 K": 20, "600 K": 61, "900 K": 100}, "doping_at_that_power_factor_per_cm3": {"300 K": 5e+20, "600 K": 1e+21, "900 K": 1e+21}, "seebeck_coefficient_at_that_power_factor_microvolt_per_K": {"300 K": -113, "600 K": -134, "900 K": -174}, "gap_of_these_bands_eV": 0.86}, "structure": {"cell": {"a": 6.568}, "sites": [["Bi", "4a", 0.3688, 0.3688, 0.3688], ["Ir", "4a", 0.0067, 0.0067, 0.0067], ["Te", "4a", 0.6254, 0.6254, 0.6254]], "relaxed_in": "r²SCAN", "starting_structure": "a calculated one from the Alexandria database"}, "ground_state": {"method": "r²SCAN", "program": "dft", "energy_above_hull_meV_per_atom": 0, "magnetic_order": "none"}, "notes_on_the_results": {"notes": ["The bands are r²SCAN's, corrected by a fit to HSE06's own levels at 34 k-points. Near the edges the fit misses a point that is left out of it by about 6 meV, on average.", "The bands have a gap of 0.86 eV, against a gap of 0.57 eV in r²SCAN with spin–orbit coupling.", "Within 0.3 eV of their bottom, the conduction bands have minima at a point near k = (0.48, 0.48, 0.48) (one valley, shared by 3 bands), at a point near k = (0.12, 0.08, 0) (one valley, in one spin–orbit branch, 0.03 eV higher), at a point near k = (0.1, 0, 0.07) (one valley, in one spin–orbit branch, 0.06 eV higher), at R (one valley, 0.17 eV higher) and further off at other points. Here k is in the reciprocal axes of the conventional cell. Valleys with a barrier of under 15 meV between them count as one. Where the coupling parts the spins, a valley that is named for a point may lie beside it.", "The undoped crystal's own electrons and holes change the coefficient by 10 μV/K or more up to 10¹⁹ per cm³ at 900 K, and the second set's often at heavier doping and lower temperature too. Those values hang on the gap, and on giving electrons and holes the same relaxation time.", "The undoped values hang on the gap, and the coefficient above all on the assumption that electrons and holes have the same relaxation time. At 600 K they hold only for a perfect crystal, since a real one's defects can outnumber so few carriers. At 300 K the gap is too wide for the sums to give them.", "The highest power factor is sought among the dopings of 10¹⁷ to 10²¹ per cm³ that give the coefficient the carriers' own sign, and leave the Fermi level within 0.5 eV of the gap. At 600 and 900 K it is still rising at one of those limits.", "The remaining notes are on the crystal's structure and ground state.", "Without spin–orbit coupling, a narrow gap in r²SCAN of a compound of Sb, Te, Hg or Tl can be too wide as well as too narrow."]}, "run_times": {"this_property": ["r²SCAN+SOC single point with band energies, 10 runs (12 atoms, 5×5×5 k-mesh): from 16 s (bands at 4 k-points) to 56 s (bands at 59 k-points) on 16 vCPUs (AMD EPYC), summing to 6.1 min.", "Gaussian-process model of a hybrid's correction to the bands, 3 runs: 2 to 3 s each on 4 vCPUs (Intel Xeon), summing to 7 s.", "HSE06+SOC single point with band energies, 5 runs (12 atoms, 3×3×3 k-mesh, bands at 6 k-points, light settings): 90 s to 3.0 min each on 32 vCPUs, summing to 12 min.", "BoltzTraP2, band interpolation and Boltzmann transport (12 atoms, 18 bands, 313 irreducible k-points): 8 s on 4 vCPUs (Intel Xeon).", "BoltzTraP2, band interpolation and search for valleys (12 atoms, 18 bands, 313 irreducible k-points): 7 s on 4 vCPUs (AMD EPYC).", "Together these used 8.0 vCPU-hours."]}}